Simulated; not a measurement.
{"formula": "MgAgAuIn", "space_group": "F-43m", "property": "optical response and colour of a metal", "method": {"name": "r²SCAN", "program": "dft", "known_error": "In our tests on 21 metals, its reflectance near 633 nm missed the measured one by 4 percentage points in the median, but by 19 to 28 in copper, TiN and AuAl₂, and in an earlier test by 38 in VN."}, "notes": ["The spectrum is that of independent particles, without local fields or spin–orbit coupling. The free electrons' damping isn't calculated, but taken as 0.1 eV. The transitions between bands are smeared by 0.1 eV, and their lifetimes, which would smooth peaks and dips, are left out.", "A reflectance is a flat surface's at normal incidence, and the colour is that of its mirror reflection in daylight. They and ε are means over polarisations. The film is free-standing and has that mean ε, and the sunlight is AM1.5G. The sphere is far smaller than the wavelength, and a value for a range is a mean over photon energy.", "r²SCAN puts the filled d bands of Ag and Au too high, so any transitions from them begin too low, in a true metal by some tenths of an eV.", "The lowest plasmon is taken as the first energy at which ε₁ rises through zero with an ε₂ under 2, or under 5 if that zero is sharp. The strongest peak of energy loss can lie far higher. Over 8 eV ε₁ often grazes zero, so the plasmon can be many eV wide, and another zero could have counted. Its energy hasn't been tested against measurement."], "values": {"unscreened_plasma_energy_of_free_electrons_eV": 7.73, "lowest_plasmon_eV": 10.83, "interband_onset_eV": null, "reflectance_percent": {"450 nm": 79, "550 nm": 71, "633 nm": 68, "650 nm": 68}, "permittivity_at_633_nm": {"ε1": -12, "ε2": 32}, "interband_ε2": {"0.5 eV": 35, "0.75 eV": 25, "1 eV": 10, "1.25 eV": 9.2, "1.5 eV": 22, "2 eV": 30, "3 eV": 7.9, "5 eV": 2.2}, "plasmonic_quality_−ε1/ε2_at_633_nm": 0.39, "colour_CIELAB": {"L*": 87, "a*": 0, "b*": -6, "C*": 6}, "sunlight_absorbed_by_an_opaque_piece_percent": 26, "daylight_through_a_10_nm_film_percent": 13, "absorption_of_a_small_sphere_in_water_um2_per_um3": {"400 to 700 nm": 8.9, "700 to 1350 nm": 4.7}, "mean_interband_ε2_from_800_to_2500_nm": 19}, "structure": {"cell": {"a": 6.674}, "sites": [["Mg", "4a", 0, 0, 0], ["Ag", "4c", 0.25, 0.25, 0.25], ["Au", "4d", 0.75, 0.75, 0.75], ["In", "4b", 0.5, 0.5, 0.5]], "relaxed_in": "r²SCAN", "starting_structure": "a calculated one from the Alexandria database"}, "ground_state": {"method": "r²SCAN", "program": "dft", "energy_above_hull_meV_per_atom": 48, "magnetic_order": "none"}, "notes_on_the_results": {"notes": ["The mean ε₁ first rises through zero at 1.46 eV, but with an ε₂ of 21 that is too damped to count as a plasmon. The lowest zero that is sharp, or has little loss, is the plasmon at 10.83 eV.", "Up to 8 eV, the mean ε₂ of the transitions between bands has local peaks of 38 at 0.6 eV and 34 at 1.8 eV. It is already over 1 at 0.3 eV, the lowest energy that is looked at, so no onset is given. A clear window, in which it stays under 1 just above the plasmon, is looked for only where the plasmon lies under 5 eV.", "Between 0.5 and 5 eV, a small sphere of it in water absorbs with its most prominent peak at 4.88 eV, where its cross-section for each volume is 222 μm² per μm³ and ε is −3.2 + 2.3i. The sphere's plasmon needs ε₁ near −3.5 and a small ε₂."]}, "run_times": {"this_property": ["r²SCAN single point with independent-particle optics (4 atoms, 9×9×9 k-mesh, 55 bands, k·p interpolation between the k-points): 21 s on 4 vCPUs (AMD EPYC)."]}}